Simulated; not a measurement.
{"formula": "VNi2Rh6", "space_group": "C2/m", "property": "Bader charges", "method": {"name": "r²SCAN, with Bader's analysis of the density", "program": "our DFT code", "known_error": "In our tests on over 100 crystals, our DFT code's and VASP's mean charges of an element differed by 0.01 e in the median, and by about 0.3 e at most, in perchlorates, where our DFT code's match a calculation with all the electrons."}, "notes": ["Sites are numbered by element in the order of the structure's list, and are given only where an element's atoms differ by 0.05 e or more.", "A Bader charge is not an oxidation state: in a salt it's usually smaller, and in an alloy it also counts how the atoms share the space.", "Our own script averages the atoms' charges, and gives any maximum of the density on a bond between two like atoms of a non-metal or metalloid to those atoms.", "Electrons between the atoms, as in an electride, count as an atom's unless the density has a maximum there.", "The remaining notes are on the crystal's structure and ground state.", "r²SCAN can give a metal moments that are too large, or that the real one lacks, and can choose the wrong order."], "caution": "The crystal's structure or ground state is in some doubt; see the notes after the results.", "values": {"mean_charges_e": {"V": 1.27, "Ni": 0.08, "Rh": -0.24}, "charges_of_unlike_sites_e": {"Rh1": -0.2, "Rh2": -0.08, "Rh3": -0.43}, "mean_basin_volumes_Å3": {"V": 9.1, "Ni": 10.7, "Rh": 14.4}}, "structure": {"cell": {"a": 8.263, "b": 3.761, "c": 7.854, "beta": 106.79}, "sites": [["V", "2a", 0, 0, 0], ["Ni", "4i", 0.331, 0, 0.7799], ["Rh", "4i", 0.0048, 0, 0.3245], ["Rh", "4i", 0.3346, 0, 0.4464], ["Rh", "4i", 0.3366, 0, 0.1088]], "relaxed_in": "r²SCAN", "starting_structure": "a calculated one from the Alexandria database"}, "ground_state": {"method": "r²SCAN", "program": "our DFT code", "energy_above_hull_meV_per_atom": 50, "magnetic_order": "ferrimagnetic", "kind_of_order_is_decided_in_this_method": false}, "notes_on_the_results": {"notes": ["The remaining notes are on the crystal's structure and ground state.", "The magnetic order is undecided, since the lowest states are too close to rank with confidence."]}, "run_times": {"this_property": ["Our DFT code, r²SCAN single point with Bader charges (9 atoms, 960 k-points, spin-polarised): 98 s on 16 vCPUs (AMD EPYC)."]}}